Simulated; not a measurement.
{"formula": "Ba2LaBiO6", "space_group": "C2/m", "property": "point defect", "of": {"defect": "Mg on La's site"}, "method": {"name": "r²SCAN supercell at one k-point, searched from several starting structures in PBEsol, relaxed in VASP, given its energies by single points in our DFT code, corrected for its size, and set against HSE06's band edges", "program": "VASP 6.6.1 for the supercells' structures, with our DFT code for their energies, our DFT code for the band edges and the permittivity, our DFT code for the search for higher spins, and pydefect 0.10.1 for the correction", "known_error": "Twenty-four acceptors' levels were 0.26 eV from measured ones on average, and mostly too deep; formation energies were 0.5 eV off for Schottky and Frenkel pairs, nearly all in halides, and a like calculation of neutral oxygen vacancies was 0.8 eV off. All those tests but the oxygen vacancies' had VASP's energies for the supercells, and not our DFT code's. For those energies the cells weren't relaxed again in our DFT code, which would usually change the energies only slightly."}, "notes": ["Charges from +3 to −1 were calculated, in a supercell of 60 atoms whose images lie 10.7 Å apart. There, at one mean-value k-point, away from Γ, VASP relaxed 17 defect structures with PBEsol, and then, with r²SCAN, the best at each charge that the defect held. A relaxation stops, often at its first step in the second functional, once it is predicted to gain under 4 meV more in the first or 8 meV in the second, and that gain is counted. One that runs out of steps may have up to 50 meV left. The size correction (after Kumagai and Oba) uses a static permittivity of 19 to 29 by axis.", "The remaining notes are on the crystal's structure and ground state.", "The gap in r²SCAN is typically 20 to 30% too narrow, by our tests."], "caution": "Some of these results are doubtful; see the notes after them.", "structure": {"cell": {"a": 10.715, "b": 6.205, "c": 6.27, "beta": 125.11}, "sites": [["Ba", "4i", 0.2475, 0, 0.739], ["La", "2a", 0, 0, 0], ["Bi", "2d", 0, 0.5, 0.5], ["O", "4i", 0.266, 0, 0.1887], ["O", "8j", 0.043, 0.2613, 0.3099]], "relaxed_in": "r²SCAN", "starting_structure": "a calculated one from the Materials Project"}, "values": {"host_band_gap_eV": 3.5, "stable_charges": null, "transition_levels": [{"charges": "+2/+1", "above_valence_band_eV": null, "below_conduction_band_eV": null}, {"charges": "+1/-1", "above_valence_band_eV": null, "below_conduction_band_eV": null}], "formation_energy_with_fermi_level_at_valence_band_top_eV": {"+2": null, "+1": null, "-1": 2.68}, "formation_energy_with_fermi_level_in_mid_gap_eV": 0.93, "growth_for_these_energies": {"favours_the_defect": "most", "chemical_potentials_from_elements_at_0_K_eV": {"Mg": -4.85, "La": -8.17}, "in_equilibrium_with": ["O₂ gas at 1000 K and 1 bar", "solid MgO from the Materials Project", "solid Ba₂BiO₄ (structure by analogy)"]}, "unpaired_electrons": {"+2": null, "+1": null, "-1": 0}}, "ground_state": {"method": "r²SCAN", "program": "our DFT code", "energy_above_hull_meV_per_atom": 0, "magnetic_order": "none"}, "notes_on_the_results": {"notes": ["Aligned by the mean electrostatic potential, HSE06's valence-band top lies 0.64 eV below r²SCAN's, and its conduction-band bottom 0.26 eV above r²SCAN's, whose gap is 2.59 eV with the supercell's settings. These values leave out spin–orbit coupling, which narrows the ground state's gap by 0.03 eV. Unless it is said below, a deep level stays put while those edges move, so its depth changes by that edge's shift.", "The formation energies and levels are from single points in our DFT code with r²SCAN, at the same k-point, on the structures that VASP relaxed: the perfect cell's and the defect's at charges of +3, +2, +1, 0 and −1, and also as the trapped hole distorts it. The elements' energies are our DFT code's too, as the chemical potentials are. The structures, the spins, the orbitals that decide which states count and the relaxation that follows a capture are VASP's. So are r²SCAN's own gap and band edges above.", "At a charge of −1, it has 6 O at 2.22 Å, where La had 6 O at 2.37 Å. At a charge of +1, it has 6 O at 2.03 to 2.38 Å, where La had 6 O at 2.37 Å, and lies 0.3 Å off the site, and one O atom has moved 1.1 Å off its site. At a charge of +2, with one unpaired electron and 83% of the atoms' spin on two O, it has 6 O at 1.96 to 2.36 Å, where La had 6 O at 2.37 Å, and lies 0.4 Å off the site, and one O atom has moved 1.6 Å off its site. At a charge of +3, with two unpaired electrons and 80% of the atoms' spin on three O, it has 6 O at 1.98 to 2.30 Å, where La had 6 O at 2.37 Å, and lies 0.4 Å off the site, and one O atom has moved 1.1 Å off its site.", "Where a closed shell's last filled and first empty orbitals lay close in energy and were at least partly localised, our DFT code relaxed it in r²SCAN both without spin and as a triplet. For the charge of +3, where they lay 0.03 eV apart, the triplet was then relaxed in VASP too, and there it lies 0.35 eV lower than the closed shell, and so takes its place. No state with opposed spins and no net moment was sought.", "The following capture's numbers are only for information, and aren't settled, since one of its two states is never stable. At a charge of 0 the defect can capture an electron from the conduction-band bottom, which frees 2.53 eV. The atoms then move, by 4.2 amu^½ Å in mass-weighted distance, and give 1.06 eV to phonons, so the emission peaks at 1.47 eV. Of that relaxation, 0.32 eV is the correction for the cell's size, mostly for the ions' polarisation beyond it. The motion and its forces are only those within the cell. By the forces that set off that motion, the phonons' mean energy is 43 meV, and so the Huang–Rhys factor is 25. That makes the band 0.51 eV wide at half its height in the cold, and 0.61 eV at 300 K. The two states' parabolas cross 0.50 eV up, which is the classical barrier to capture without light. Any error in HSE06's gap passes into these energies. This capture is at the level (0/−1), 0.97 eV above the valence-band top and 2.53 eV below the conduction-band bottom. That isn't among the levels above, since the state at a charge of 0 misses being stable by 0.23 eV where it comes nearest. In that state the hole traps itself. 64% of its orbital is on one O, with 21% on another O nearby. The first O's bond to Bi, of 2.16 Å, lengthens by 0.10 Å, its bond to Mg, of 2.22 Å, lengthens by 0.03 Å, and its 4 bonds to Ba, of 2.78 to 3.16 Å, lengthen by between 0.00 and 0.19 Å. Farther out, one O at 2.95 Å moves most, by 0.34 Å inwards.", "Where this defect's charge is +3, +2 or +1, an atom has left its site, or a carrier lies some way off, so the defect has no clear centre. The size correction's point charge is then put at whichever of several places, among the defect's parts, makes the correction largest. One point charge describes so extended a defect only roughly, so those energies and their levels are less sure.", "At a charge of +3 the last hole lies on the host, is repelled by the defect, and is bound by less than the valence-band top moves from r²SCAN to HSE06, so that charge isn't counted. Whether a charge more positive than +2 is stable isn't known, since that turns on an energy that this method can't give.", "These numbers aren't settled, and are only for information. Counted from the valence-band top, the runs put the level (+3/+2) at 0.56 eV.", "With the Fermi level at the valence-band top, the formation energy is 1.71 eV at a charge of 0. By these runs that charge is never stable.", "O₂ is taken as no richer than at 1000 K and 1 bar, and all else is at 0 K. With the Fermi level near enough to the valence-band top, or less than 0.82 eV below the conduction-band bottom, its energy is below zero, so it would form until it had pushed the Fermi level back.", "Each charge's spin was chosen in PBEsol, unless a triplet was run as above, and at a k-point that splits degenerate levels, so a higher one may be the true one. Places off the site weren't searched at a charge of −1, and so small an ion may lie lower at one. This Mg has no valence electron left to give once the defect's charge is −1, so at +1 the further holes are on the host's atoms, some of which may have formed a new bond. Only the nearest neighbours are listed, so longer bonds may be left out. In such a compound of Bi, HSE06's gap may be too wide as well as too narrow, and the levels' depths err with it. The edges' error also passes into the formation energies of charged states, and of those with a shallow or localised carrier.", "With two or more holes, this defect may have a lower structure than the search found, since two O atoms can then bond, and not every pair was tried. So the values that this is likeliest to change aren't given, and the others are for the structures that were found."]}, "run_times": {"this_property": ["Our DFT code, r²SCAN single point, 8 runs: from 8 s (10 atoms, 60 k-points) to 2.2 min (60 atoms, 1 k-point, spin-polarised, charged cell) on 4 vCPUs, summing to 6.9 min.", "Our DFT code, HSE06 single point with band energies (10 atoms, 60 k-points, bands at 6 k-points): 86 s on 16 vCPUs (AMD EPYC).", "Our DFT code, r²SCAN single point with band energies, 2 runs (10 atoms, 5×5×5 k-mesh): 12 s (bands at 4 k-points) and 15 s (bands at 16 k-points) on 4 vCPUs.", "Our DFT code, r²SCAN DFPT Γ-point phonons, permittivity and Born charges with their ground state (10 atoms, 96 k-points, further k-points of its own for the field's response): 30 s on 16 vCPUs (AMD EPYC).", "pydefect, finite-size charge corrections, 25 runs: 2 to 6 s each on 4 vCPUs, summing to 60 s.", "Our DFT code, r²SCAN relaxation of a supercell's atoms, to compare its spins, 2 runs (60 atoms, 1 k-point): 2.3 min (4 steps) and 30 min (spin-polarised, 12 steps) on 4 vCPUs (Intel Xeon).", "Its runs, timed or not, include those on the perfect crystal, and any on an element, but not those behind its hull of competing phases."]}}